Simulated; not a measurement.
{"formula": "Mg2PtGe2", "space_group": "C2/m", "property": "electric field gradients and quadrupole couplings", "method": {"name": "r²SCAN", "program": "dft", "known_error": "These runs use's own PAW data, which differ from the ground state's."}, "notes": ["The gradients are for atoms at rest. Vzz is the tensor's principal value of largest size. A coupling is the size of eQVzz/h, for the isotope's tabulated quadrupole moment Q (Stone, IAEA, INDC(NDS)-0833, 2021). A site's number counts its element's sites in the structure's order.", "Spin–orbit coupling is left out, which can move the gradients at and beside Pt. In our tests it moved some heavy elements' by next to nothing, and Bi's in Bi₂Se₃ by over half.", "We haven't compared a gradient at Pt with measurement, so the known error doesn't cover it."], "caution": "Some of these results are doubtful; see the notes after them.", "structure": {"cell": {"a": 9.591, "b": 4.163, "c": 10.02, "beta": 114.59}, "sites": [["Mg", "4i", 0.0002, 0, 0.316], ["Mg", "4i", 0.1867, 0, 0.1162], ["Pt", "4i", 0.2807, 0, 0.6684], ["Ge", "4i", 0.3564, 0, 0.4466], ["Ge", "4i", 0.4677, 0, 0.109]], "relaxed_in": "r²SCAN", "starting_structure": "a calculated one from the Alexandria database"}, "values": {"sites": {"Mg1": {"Vzz_1e21_V_per_m2": -1.55, "asymmetry": 0.99, "isotope": "25Mg", "quadrupole_coupling_size_MHz": 7.45, "highest_NQR_line_MHz": 1.98}, "Mg2": {"Vzz_1e21_V_per_m2": -0.35, "asymmetry": 0.07, "isotope": "25Mg", "quadrupole_coupling_size_MHz": 1.7, "highest_NQR_line_MHz": 0.51}, "Pt": {"Vzz_1e21_V_per_m2": 17.0, "asymmetry": 0.43, "Vzz_axis": "towards a neighbouring Ge"}, "Ge1": {"Vzz_1e21_V_per_m2": 7.81, "asymmetry": 0.65, "isotope": "73Ge", "quadrupole_coupling_size_MHz": 37.0, "highest_NQR_line_MHz": 5.95}, "Ge2": {"Vzz_1e21_V_per_m2": -5.12, "asymmetry": 0.57, "isotope": "73Ge", "quadrupole_coupling_size_MHz": 24.3, "highest_NQR_line_MHz": 3.94}}}, "ground_state": {"method": "r²SCAN", "program": "dft", "energy_above_hull_meV_per_atom": 27, "magnetic_order": "none"}, "notes_on_the_results": {"notes": ["By Löwdin's projections in the DFT code, Pt's d orbitals hold 9.15 electrons, and dxy + dx²−y² − (dxz + dyz)/2 − dz² is −0.05, with z along the axis of Vzz. These counts move charge from anions to cations, so they compare only between sites with like neighbours, and to about 0.03 electron. A positive imbalance makes Vzz more positive, but uneven p orbitals, which aren't counted, often outweigh it.", "The gradient at Pt is what is left of large parts that cancel.", "At Mg1, Mg2, Ge1 and Ge2, a coarser mesh of k-points may change the gradient by up to a quarter, or by 0.04 × 10²¹ V/m² where it is small.", "Where the asymmetry is near 1, Vzz's sign and axis say little.", "The remaining notes are on the crystal's structure and ground state.", "The crystal's relaxation began in space group P-1 with 10 atoms in the primitive cell, and ended within 0.03 Å of the higher symmetry of space group C2/m."]}, "run_times": {"this_property": ["r²SCAN single point with electric field gradients (10 atoms, 2,380 k-points): 84 s on 16 vCPUs (Intel Xeon).", "r²SCAN single point with electric field gradients on a coarser k-mesh as a check (10 atoms, 1,080 k-points): 76 s on 16 vCPUs (Intel Xeon).", "r²SCAN single point (10 atoms, 528 k-points): 25 s on 16 vCPUs (AMD EPYC).", "Together these used 49 vCPU-minutes."]}}